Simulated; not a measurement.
{"formula": "Ba4Ge5Si2", "space_group": "P2/m", "property": "orbital make-up of the electronic states", "method": {"name": "r²SCAN, with Löwdin's projections of the states", "program": "our DFT code", "known_error": "In our tests on 61 crystals, our DFT code and VASP agreed within 0.05 eV on a centre and 1 point on a share nine times in ten, but another choice of orbitals often changes a share by 10 to 60% of itself, and typically moves a centre by 0.1 eV, or by 0.3 for an early metal's d and 0.7 for a metal's p."}, "notes": ["Our DFT code projects the states on free atoms' orbitals, made orthogonal by Löwdin's method, and our own script averages over energy, so counts and shares are approximate.", "A shell's centre is the mean energy of the middle 80% of its filled states, over all its element's atoms, and its marks are the means around their 10% and 90% points. Its count includes its share of the bonds, so a formally empty shell has one too.", "Energies are from the Fermi level, and states are counted down to −17 eV. A shell may have gaps between its marks, so its centre is a mean and needn't be a level. Weight in a distant band can pull a mark far out, and the centre too.", "Densities of states are of both spins, and are converged to about 5%, except beside narrow peaks and in dips. Those at the Fermi level are averaged over about 0.1 eV, so beside a steep edge they take in its tail.", "The rest of the states lies in shells that aren't named, such as most elements' outer s, or in no orbital, as between the atoms. Most metals' empty p shells aren't projected on, so their neighbours' counts and shares take in part of that weight.", "The empty d shell of Ba is projected on for the shares, and not for the counts.", "The d shell of Ba is wide enough to take in part of the neighbours' states, so its weight at the Fermi level can be too high.", "These states are calculated without spin–orbit coupling, which would split Ba 5p."], "structure": {"cell": {"a": 7.445, "b": 5.079, "c": 8.241, "beta": 93.54}, "sites": [["Ba", "2m", 0.2287, 0, 0.3568], ["Ba", "2m", 0.27, 0, 0.8664], ["Ge", "1b", 0, 0.5, 0], ["Ge", "2n", 0.0931, 0.5, 0.6367], ["Ge", "2n", 0.3948, 0.5, 0.1197], ["Si", "2n", 0.4213, 0.5, 0.6198]], "relaxed_in": "r²SCAN", "starting_structure": "a calculated one from the Alexandria database"}, "values": {"filled_shells": {"Ba 5p": {"electrons_per_atom": 6.0, "centre_eV": -13.87, "lower_mark_eV": -14.2, "upper_mark_eV": -13.0}, "Ge 4s": {"electrons_per_atom": 1.6, "centre_eV": -8.2, "lower_mark_eV": -10.5, "upper_mark_eV": -3.6}, "Ge 4p": {"electrons_per_atom": 3.2, "centre_eV": -2.46, "lower_mark_eV": -7.5, "upper_mark_eV": -0.7}, "Si 3p": {"electrons_per_atom": 3.2, "centre_eV": -3.55, "lower_mark_eV": -8.8, "upper_mark_eV": -1.2}}, "states_at_the_fermi_level_per_eV_per_atom": 0.39, "mean_states_per_eV_per_atom_in_ranges_from_the_fermi_level": {"−1.5 to 0 eV": 0.46, "−0.3 to 0 eV": 0.26, "0 to 0.3 eV": 0.5, "0 to 1.5 eV": 0.48}, "shares_at_the_fermi_level_percent": {"Ba 5d": 40, "Ge 4p": 35, "Si 3p": 11, "Ge 4s": 5, "the rest": 8}, "states_at_the_fermi_level_per_eV_per_atom_of_its_element": {"Ba 5d": 0.43, "Ge 4s": 0.043, "Ge 4p": 0.3, "Si 3p": 0.25}}, "ground_state": {"method": "r²SCAN", "program": "our DFT code", "energy_above_hull_meV_per_atom": 92, "magnetic_order": "none"}, "notes_on_the_results": {"notes": ["Within 1.5 eV of the Fermi level the density of states, per eV and atom and averaged over about 0.1 eV, is highest (0.68) at −1.35 eV. Within 1.5 eV of the Fermi level it is lowest (0.21) at −0.25 eV."]}, "run_times": {"this_property": ["Our DFT code, r²SCAN single point with density of states, 2 runs (11 atoms, 175 k-points, 936-point k-mesh for the density of states): 45 to 49 s each on 16 vCPUs (AMD EPYC).", "Of these, the runs added for the analysis of the shells (methods run: r²SCAN) used 12 vCPU-minutes.", "Of these, the runs added for the analysis of the Fermi level (methods run: r²SCAN) used 13 vCPU-minutes.", "A calculation may also rest on runs that weren't added for it."]}}